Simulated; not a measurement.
{"formula": "Li2TlTmCl6", "space_group": "R-3", "property": "effective masses", "method": {"name": "r²SCAN+rVV10 without spin–orbit coupling or phonons, as the bare bands' conductivity masses, averaged over each edge's carriers at 300 K", "program": "Our DFT code and BoltzTraP2 26.3.1", "known_error": "Without spin–orbit coupling, masses in compounds of Tl, Pb, Bi, Po or At can be far off, and in our tests on two lead chalcogenides were about four times the measured ones or more."}, "notes": ["A carrier's mass is the harmonic mean over directions.", "The distance to the next band is the least at one k-point, among the states within 0.1 eV of the edge.", "Spin–orbit coupling on its heavy atoms can change the masses markedly.", "Real 4f levels, which are left out, can lie within the gap, and then take the place of a band edge.", "Coordinates of k are in the reciprocal axes of the conventional cell.", "The remaining notes are on the crystal's structure and ground state.", "Tm is calculated as trivalent, with its 4f electrons held in the core, so their moment and levels are left out. Its PAW file is pslibrary's, regenerated with an added f projector that was set by agreement with VASP.", "Tm's empty 4f level may really lie below the conduction band, and narrow the gap.", "The gap in r²SCAN+rVV10 is usually too narrow, unless a real 4f level lies inside it.", "With spin–orbit coupling a gap in r²SCAN+rVV10 is usually too narrow, so it needn't be nearer the real one than the gap without.", "The ground state's values with spin–orbit coupling are our DFT code's without it, plus the changes that VASP finds in r²SCAN, since our DFT code can't add it with our PAW files that hold 4f electrons in the core."], "caution": "The crystal's structure or ground state is in some doubt; see the notes after the results.", "structure": {"cell": {"a": 6.455, "c": 22.59}, "sites": [["Li", "6c", 0, 0, 0.1708], ["Tl", "3a", 0, 0, 0], ["Tm", "3b", 0, 0, 0.5], ["Cl", "18f", -0.0006, 0.3306, 0.2297]], "relaxed_in": "r²SCAN+rVV10", "starting_structure": "a calculated one from the Alexandria database"}, "values": {"electron_mass_mₑ": 1.1, "electron_masses_by_direction_mₑ": {"in the ab plane": 1.2, "along c": 0.84}, "electron_density_of_states_mass_mₑ": 2.3, "effective_density_of_conduction_states_at_300_K_per_cm3": 8.9e+19, "conduction_bottom_at": "zone-boundary point k = (0.5, 0, 0.5)", "distance_to_the_next_conduction_band_eV": 0.1, "hole_mass_mₑ": 1.4, "hole_masses_by_direction_mₑ": {"in the ab plane": 2.6, "along c": 0.74}, "hole_density_of_states_mass_mₑ": 1.6, "effective_density_of_valence_states_at_300_K_per_cm3": 5e+19, "valence_top_at": "zone-boundary point k = (0, 0, 1.5)", "distance_to_the_next_valence_band_eV": 0.52}, "ground_state": {"method": "r²SCAN+rVV10", "program": "our DFT code", "energy_above_hull_meV_per_atom": 27, "magnetic_order_without_4f_moments": "none"}, "notes_on_the_results": {"notes": ["The remaining notes are on the crystal's structure and ground state.", "The ground state's band edges weren't searched for again with spin–orbit coupling, so its gap with that may be too wide."]}, "run_times": {"this_property": ["Our DFT code, r²SCAN+rVV10 single point with band energies (10 atoms, 36 k-points, bands at 36 k-points): 15 s on 4 vCPUs (Intel Xeon).", "Our DFT code, r²SCAN+rVV10 single point with band energies, 4 runs (10 atoms, 36 k-points): from 9 s to 21 s (both of those: bands at 320 k-points) on 16 vCPUs (Intel Xeon), summing to 57 s.", "BoltzTraP2, band interpolation and Boltzmann transport (10 atoms, 3 bands, 533 irreducible k-points): 5 s on 4 vCPUs (Intel Xeon).", "Together these used 17 vCPU-minutes."]}}